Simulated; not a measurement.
{"subject": "Si₃Ge with Sb on 1.04% of the Si sites (3.8×10²⁰ cm⁻³)", "series": ["Dopants on 1.04% of the Si sites of Si₃Ge (3.8×10²⁰ cm⁻³)", "Sb on Si in Si₃Ge"], "host": {"name": "Si₃Ge", "space_group": "P-4m2", "conventional_vectors_ang": {"a": [0.0, -3.886, 0.0], "b": [3.886, 0.0, 0.0], "c": [0.0, 0.0, 5.493]}, "about": "Its lattice was relaxed beforehand in our DFT code, with r²SCAN. It's an ordered model of an alloy whose real crystals are usually disordered.", "conduction_edge_at": "M", "valence_edge_at": "Γ"}, "cell": {"about": "One neutral dopant in a periodic cell with the undoped lattice, so the dopants form an ordered array, all of them substitutional, with no pairs, clusters or compensating defects. It doesn't show whether so much can be dissolved, or how much of it would be active in a real sample. In particular, one neutral dopant can't form a negative DX centre by taking another's electron.", "formula": "Ge32Si95Sb", "nearest_dopants_apart_ang": 15.5, "vectors_ang": [[7.771, 7.771, 10.985], [7.771, -7.771, -10.985], [-7.771, 7.771, -10.985]]}, "structure": {"method": "r²SCAN in VASP 6.6.1 (our patched build), on a k-mesh of 3×3×3, through Γ, with our own optimiser. PBEsol first relaxed 12 starts with no symmetry in a cell of 64 atoms: the dopant on each of the 2 distinct sites, and on the best one or two, with its neighbours moved out or in, with a bond broken in either of two ways, and shaken. r²SCAN then relaxed the lowest few there, each with the symmetry that it nearly had, and the best once more with no symmetry and a bond stretched. The lowest, and up to three others that might be lower at this concentration, were then relaxed in this cell. A form with less symmetry is taken only if it's lower by about 0.03 eV. In r²SCAN, a dopant whose valence differs from the replaced atom's began with a moment, and unless one is given lost it, or was lower without it. A hybrid's own relaxation, which wasn't run, might trap a carrier that this leaves free.", "site": "Si 2g, beside 2 Si and 2 Ge", "point_group": "mm2", "keeps_the_site's_symmetry": true, "dopant's_move_ang": 0.01, "bonds_ang": ["Si 2.562", "Si 2.562", "Ge 2.604", "Ge 2.604"], "the_replaced_atom's_bonds_ang": ["Si 2.362", "Si 2.362", "Ge 2.396", "Ge 2.396"], "atoms_near_the_dopant_ang": ["Sb 0.000 0.000 0.000", "Si 2.102 0.000 1.465", "Si -2.102 0.000 1.465", "Ge 0.000 -2.117 -1.517", "Ge 0.000 2.117 -1.517", "Si 1.955 -1.972 2.727", "Si -1.955 1.972 2.727", "Si 1.955 1.972 2.727", "Si -1.955 -1.972 2.727", "Si 0.000 3.929 0.033", "Si 0.000 -3.929 0.033", "Si 3.932 0.000 -0.001", "Si -3.932 0.000 -0.001", "Si -1.982 1.953 -2.831", "Si 1.982 -1.953 -2.831", "Si 1.981 1.953 -2.831", "Si -1.981 -1.953 -2.831"], "other_forms": [{"energy_over_it_eV": 0.09, "site": "Si 1c, beside 4 Si", "point_group": "-42m", "keeps_the_site's_symmetry": true, "dopant's_move_ang": 0.0, "bonds_ang": ["Si 2.563", "Si 2.563", "Si 2.563", "Si 2.563"]}], "notes": ["Another site or form lies close, and the other methods might prefer it."]}, "lattice_strain": {"method": "r²SCAN in VASP 6.6.1 (our patched build): the doped cell's stress, less the undoped cell's and corrected for the plane waves' cutoff and the forces left on its atoms, over the host's stiffness. This is the strain that would free the cell, to first order, averaged over the dopant's orientations. It includes the free carriers' own effect. The bands below are at the undoped lattice, and the gap's further change is the undoped host's under this strain, in r²SCAN.", "known_error": "Against measured lattices, for 17 dopants in Si, Ge, diamond, GaAs, GaSb and two oxides, the median error in the strain over the dopants' density was 0.25 Å³, or 9%, with every sign right, which passed our check. In those oxides, Nb's in SrTiO₃ was 1% too large, and Sn's in In₂O₃ 37% too small. It has no layered host. ", "mean_linear_strain_percent": 0.126, "by_axis_percent": {"across c": 0.086, "along c": 0.206}, "linear_strain_over_the_dopants'_density_ang3": 3.35, "gap's_further_change_eV": 0.001}, "bands": {"method": "Each method is a self-consistent run in VASP 6.6.1 (our patched build) on the structure above, with a Gaussian smearing of 0.08 eV and no spin–orbit coupling. Our own script unfolds its orbitals by projecting them on the host's Bloch states. A doped cell's band edge is where most of the weight of the host's edge state has gone, so the dopant's own states may lie in the gap beyond it. Where the dopant splits degenerate states, an edge or valley is the mean of those that fold onto one k-point of the cell. Changes are from the same cell with no dopant, and an edge's own shift is against the mean potential at the cores of the host's atoms beyond the dopant's neighbours. A share on an atom is that of the weight within all the atoms' spheres. Carriers count as free where over half of their orbital (or 35%, if that gives a whole number of them) lies on the host's few states nearest the edge, or nearly all on its nearest dozen, and the edge itself holds some. Two filled orbitals that share one such state evenly count as one. The plane waves reach 330 eV, with the PAW files Ge_GW, Sb_GW and Si_GW. The undoped host's Fermi surface for that many carriers comes from fine k-meshes of its primitive cell, in the same method, at 0 K, and gives the rigid bands' values. The unfolded band's shift and slope at 2 pairs of k-points then give the values with the dopant, and those with the same carriers in a uniform background in its place. Those points lie away from the array's Bragg planes, on HSE06's surface for the nearest of 0.5, 1, 2 or 3 carriers in the cell. An ordered array also slows an orbital just by mixing in the host's states that it folds nearby, as a random alloy wouldn't. So the slope is divided by that which the same mixture of up to 14 of the nearest would have in the rigid bands. The Fermi level and the edges keep the array's repulsion between those states, except among nearly level ones, whose mean is taken. The optical mass is ne²/ε₀ωp², with ωp unscreened, so a measured plasma edge lies lower by about √ε∞. It has no enhancement by phonons. None of these functionals has the carriers' dynamical screening, which narrows a real doped crystal's gap, and only the hybrid has part of their exchange. The array folds host states near the conduction edge onto each other, and the dopant's self-consistent potential mixes them. The scattering potential is the root-mean-square matrix element between those that first become nearly level, about 0.21 eV from the edge and 0.57 Å⁻¹ apart, times the cell's volume. Where a second band is nearly level at the same wavevector, the mean includes the element with it too, which may be zero by symmetry. In the Born approximation the rate of scattering between them goes as its square. It isn't a mobility, and says nothing of scattering between other states. It's left out where the dopant mixes them strongly with further levels.", "known_error": "The masses missed our check against measured plasma energies: for 10 pairs of host and dopant, HSE06's median error was 32%, and the meta-GGAs' 19 to 34%. In HSE06, Mo in In₂O₃ got no mass, and counts as a miss. P in Ge was within 1%, Sn in In₂O₃ about 10% too light, C in GaAs 45% too heavy, and Nb in SrTiO₃ 65% too light. Two labs' masses for Al in ZnO themselves differ by a factor of 1.8. The rise of the absorption edge, or of the Fermi level over the valence edge, missed our check: for 10 donors in oxides and GaN, HSE06's was always above the measured one, by a median of 0.24 eV, or 82%, and the meta-GGAs' by 0.23 to 0.29 eV. It had the right order in 39 of the 41 pairs of one lab's samples that differ by over 0.05 eV. The gap's narrowing by carriers missed our check: for Si in β-Ga₂O₃ and Zn in GaAs, HSE06 gave only about 12% of that inferred from measurements, and the meta-GGAs about 5%. In our tests on F in ZnO and Al in Si, a cutoff of 620 eV with finer grids moved the meta-GGAs' change of gap, Fermi level and mass by at most 1%. For Al in 54 atoms of Si, a finer k-mesh moved HSE06's by 3%, 1% and under 1%. The array's shape matters. For 147 dopants in two shapes of cell, scaled to one concentration, r²SCAN's change of gap differed by a median of 0.012 eV (28% of it), and for one in ten by over 0.04 eV, or more than its own size. Between two shapes of cell, for 120 donors and acceptors in r²SCAN, the dopant's effect on the Fermi level differed by a median of 0.006 eV (2% of its depth), and for one in ten by over 0.04 eV (9%). Its effect on the mass differed by under 4% of the mass for nine in ten. ", "HSE06, a screened hybrid": {"k_mesh": "2×2×2, shifted off Γ", "spin": "It was run without spin.", "outcome": "Each dopant gives 1 free electron to the host's conduction band, or 3.8×10²⁰ cm⁻³.", "undoped_gap_eV": 0.905, "gap_change_eV": -0.034, "conduction_edge": {"shift_eV": -0.053, "weight_kept_percent": 100, "on_the_dopant_percent": 1.9}, "valence_edge": {"shift_eV": -0.019, "weight_kept_percent": 100, "on_the_dopant_percent": 1.3}, "next_valleys": [{"band": "conduction", "at": "0.33 of the way from Γ to Z", "from_the_edge_when_undoped_eV": 0.18, "change_eV": 0.002}], "free_electrons": {"with_the_dopant": {"fermi_level_above_the_conduction_edge_eV": 0.301, "fermi_level_above_the_valence_edge_eV": 1.173, "optical_mass_in_electron_masses": 0.418, "unscreened_plasma_energy_eV": 1.11}, "undoped_in_a_uniform_background": {"gap_change_eV": -0.017, "fermi_level_above_the_conduction_edge_eV": 0.301, "optical_mass_in_electron_masses": 0.417, "unscreened_plasma_energy_eV": 1.12}, "undoped_with_rigid_bands": {"fermi_level_above_the_conduction_edge_eV": 0.297, "optical_mass_in_electron_masses": 0.42, "optical_mass_by_axis": {"across c": 0.468, "along c": 0.349}, "unscreened_plasma_energy_eV": 1.11, "states_at_the_fermi_level_per_eV_cm3": 3e+21}}, "band_at_the_fermi_surface": {"slope_over_the_undoped_band's": 1.0, "at_each_pair_of_k_points": [1.01, 1.0], "with_only_the_seven_nearest_put_down_to_the_array": 1.0, "with_the_array's_own_slowing": 1.0, "weight_kept_percent": 98, "on_the_dopant_percent": 2.6, "mostly_in_its_shell": "p", "on_the_replaced_atom_when_undoped_percent": 0.7}, "scattering_potential_for_electrons_eV_ang3": 3.0}, "r²SCAN, a meta-GGA": {"k_mesh": "4×4×4, shifted off Γ", "spin": "It was run without spin.", "outcome": "Each dopant gives 1 free electron to the host's conduction band, or 3.8×10²⁰ cm⁻³.", "undoped_gap_eV": 0.553, "gap_change_eV": -0.015, "conduction_edge": {"shift_eV": -0.036, "weight_kept_percent": 99, "on_the_dopant_percent": 1.9}, "valence_edge": {"shift_eV": -0.021, "weight_kept_percent": 99, "on_the_dopant_percent": 1.3}, "next_valleys": [{"band": "conduction", "at": "0.33 of the way from Γ to Z", "from_the_edge_when_undoped_eV": 0.189, "change_eV": 0.002}], "free_electrons": {"with_the_dopant": {"fermi_level_above_the_conduction_edge_eV": 0.298, "fermi_level_above_the_valence_edge_eV": 0.836, "optical_mass_in_electron_masses": 0.432, "unscreened_plasma_energy_eV": 1.1}, "undoped_in_a_uniform_background": {"gap_change_eV": 0.0, "fermi_level_above_the_conduction_edge_eV": 0.298, "optical_mass_in_electron_masses": 0.431, "unscreened_plasma_energy_eV": 1.1}, "undoped_with_rigid_bands": {"fermi_level_above_the_conduction_edge_eV": 0.299, "optical_mass_in_electron_masses": 0.43, "optical_mass_by_axis": {"across c": 0.476, "along c": 0.361}, "unscreened_plasma_energy_eV": 1.1, "states_at_the_fermi_level_per_eV_cm3": 3.1e+21}, "rigid_bands'_change_with_spin_orbit_coupling": {"fermi_level's_depth_eV": -0.001, "optical_mass_percent": 0}}, "band_at_the_fermi_surface": {"slope_over_the_undoped_band's": 1.0, "at_each_pair_of_k_points": [1.0, 0.99], "with_only_the_seven_nearest_put_down_to_the_array": 1.0, "with_the_array's_own_slowing": 0.99, "weight_kept_percent": 99, "on_the_dopant_percent": 2.5, "mostly_in_its_shell": "p", "on_the_replaced_atom_when_undoped_percent": 0.7}, "scattering_potential_for_electrons_eV_ang3": 4.0}, "TASK, a meta-GGA made for band gaps": {"k_mesh": "4×4×4, shifted off Γ", "spin": "It was run without spin.", "outcome": "Each dopant gives 1 free electron to the host's conduction band, or 3.8×10²⁰ cm⁻³.", "undoped_gap_eV": 0.757, "gap_change_eV": -0.03, "conduction_edge": {"shift_eV": -0.052, "weight_kept_percent": 100, "on_the_dopant_percent": 1.9}, "valence_edge": {"shift_eV": -0.022, "weight_kept_percent": 100, "on_the_dopant_percent": 1.3}, "next_valleys": [{"band": "conduction", "at": "0.33 of the way from Γ to Z", "from_the_edge_when_undoped_eV": 0.254, "change_eV": 0.01}], "free_electrons": {"with_the_dopant": {"fermi_level_above_the_conduction_edge_eV": 0.349, "fermi_level_above_the_valence_edge_eV": 1.076, "optical_mass_in_electron_masses": 0.432, "unscreened_plasma_energy_eV": 1.1}, "undoped_in_a_uniform_background": {"gap_change_eV": -0.014, "fermi_level_above_the_conduction_edge_eV": 0.35, "optical_mass_in_electron_masses": 0.43, "unscreened_plasma_energy_eV": 1.1}, "undoped_with_rigid_bands": {"fermi_level_above_the_conduction_edge_eV": 0.347, "optical_mass_in_electron_masses": 0.431, "optical_mass_by_axis": {"across c": 0.493, "along c": 0.344}, "unscreened_plasma_energy_eV": 1.1, "states_at_the_fermi_level_per_eV_cm3": 2.8e+21}}, "band_at_the_fermi_surface": {"slope_over_the_undoped_band's": 1.0, "at_each_pair_of_k_points": [1.0, 1.0], "with_only_the_seven_nearest_put_down_to_the_array": 1.0, "with_the_array's_own_slowing": 0.99, "weight_kept_percent": 99, "on_the_dopant_percent": 2.5, "mostly_in_its_shell": "p", "on_the_replaced_atom_when_undoped_percent": 0.7}, "scattering_potential_for_electrons_eV_ang3": 11.0}, "LAK, a meta-GGA made for gaps and bonding": {"k_mesh": "4×4×4, shifted off Γ", "spin": "It was run without spin.", "outcome": "Each dopant gives 1 free electron to the host's conduction band, or 3.8×10²⁰ cm⁻³.", "undoped_gap_eV": 0.928, "gap_change_eV": -0.018, "conduction_edge": {"shift_eV": -0.038, "weight_kept_percent": 100, "on_the_dopant_percent": 2.1}, "valence_edge": {"shift_eV": -0.02, "weight_kept_percent": 100, "on_the_dopant_percent": 1.3}, "next_valleys": [{"band": "conduction", "at": "0.33 of the way from Γ to Z", "from_the_edge_when_undoped_eV": 0.156, "change_eV": 0.001}], "free_electrons": {"with_the_dopant": {"fermi_level_above_the_conduction_edge_eV": 0.267, "fermi_level_above_the_valence_edge_eV": 1.177, "optical_mass_in_electron_masses": 0.44, "unscreened_plasma_energy_eV": 1.09}, "undoped_in_a_uniform_background": {"gap_change_eV": 0.003, "fermi_level_above_the_conduction_edge_eV": 0.266, "optical_mass_in_electron_masses": 0.438, "unscreened_plasma_energy_eV": 1.09}, "undoped_with_rigid_bands": {"fermi_level_above_the_conduction_edge_eV": 0.268, "optical_mass_in_electron_masses": 0.438, "optical_mass_by_axis": {"across c": 0.484, "along c": 0.367}, "unscreened_plasma_energy_eV": 1.09, "states_at_the_fermi_level_per_eV_cm3": 3.2e+21}}, "band_at_the_fermi_surface": {"slope_over_the_undoped_band's": 0.99, "at_each_pair_of_k_points": [1.0, 0.99], "with_only_the_seven_nearest_put_down_to_the_array": 0.99, "with_the_array's_own_slowing": 0.98, "weight_kept_percent": 98, "on_the_dopant_percent": 2.8, "mostly_in_its_shell": "p", "on_the_replaced_atom_when_undoped_percent": 0.7}, "scattering_potential_for_electrons_eV_ang3": 4.0}, "agreement": "The methods agree on the number of free carriers. At the undoped lattice the gap narrows in HSE06, r²SCAN, TASK and LAK. Against the rigid bands', the optical mass changes by no more than 8% in HSE06, r²SCAN, TASK and LAK."}, "run_times": ["PBEsol relaxation of a doped cell in VASP, 12 runs (64 atoms): 243 to 478 s each on 8 vCPUs (AMD EPYC, Intel Xeon).", "r²SCAN relaxation of a doped cell in VASP, 4 runs (64 to 128 atoms): 422 to 1,219 s each on 32 vCPUs (AMD EPYC, Intel Xeon).", "r²SCAN relaxation of a doped cell in VASP (64 atoms): 821 s on 16 vCPUs (Intel Xeon).", "r²SCAN bands of the doped cell in VASP (128 atoms): 1,535 s on 32 vCPUs (AMD EPYC).", "r²SCAN stress of the doped cell in VASP (128 atoms): 3,895 s on 32 vCPUs (AMD EPYC).", "r²SCAN stress of the undoped cell in VASP (128 atoms): 2,917 s on 32 vCPUs (AMD EPYC).", "r²SCAN bands of the undoped cell in VASP (128 atoms): 1,447 s on 32 vCPUs (AMD EPYC).", "r²SCAN bands of the undoped cell with carriers in a uniform background in VASP (128 atoms): 1,881 s on 32 vCPUs (AMD EPYC).", "TASK bands of the doped cell in VASP (128 atoms): 2,106 s on 32 vCPUs (Intel Xeon).", "TASK bands of the undoped cell in VASP (128 atoms): 2,123 s on 32 vCPUs (AMD EPYC).", "TASK bands of the undoped cell with carriers in a uniform background in VASP (128 atoms): 1,611 s on 32 vCPUs (AMD EPYC).", "LAK bands of the doped cell in VASP (128 atoms): 2,221 s on 32 vCPUs (AMD EPYC).", "LAK bands of the undoped cell in VASP (128 atoms): 1,514 s on 32 vCPUs (AMD EPYC).", "LAK bands of the undoped cell with carriers in a uniform background in VASP (128 atoms): 1,284 s on 32 vCPUs (AMD EPYC).", "HSE06 bands of the doped cell in VASP (128 atoms): 15,320 s on 32 vCPUs (AMD EPYC).", "HSE06 bands of the undoped cell in VASP (128 atoms): 10,335 s on 32 vCPUs (AMD EPYC).", "HSE06 bands of the undoped cell with carriers in a uniform background in VASP (128 atoms): 11,330 s on 32 vCPUs (AMD EPYC)."]}